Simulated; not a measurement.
{"formula": "Sc3MnGa3", "space_group": "C2/m", "property": "orbital make-up of the electronic states", "method": {"name": "r²SCAN, with Löwdin's projections of the states", "program": "our DFT code", "known_error": "In our tests on 61 crystals, our DFT code and VASP agreed within 0.05 eV on a centre and 1 point on a share nine times in ten, but another choice of orbitals often changes a share by 10 to 60% of itself, and typically moves a centre by 0.1 eV, or by 0.3 for an early metal's d and 0.7 for a metal's p."}, "notes": ["Our DFT code projects the states on free atoms' orbitals, made orthogonal by Löwdin's method, and our own script averages over energy, so counts and shares are approximate.", "A shell's centre is the mean energy of the middle 80% of its filled states, over all its element's atoms, and its marks are the means around their 10% and 90% points. Its count includes its share of the bonds, so a formally empty shell has one too.", "Energies are from the Fermi level, and states are counted down to −12 eV, or −17 for Sc 3d, Ga 4s and Ga 4p. A shell may have gaps between its marks, so its centre is a mean and needn't be a level. Weight in a distant band can pull a mark far out, and the centre too.", "Densities of states are of both spins, and are converged to about 5%, except beside narrow peaks and in dips. Those at the Fermi level are averaged over about 0.1 eV, so beside a steep edge they take in its tail.", "The rest of the states lies in shells that aren't named, such as most elements' outer s, or in no orbital, as between the atoms. Most metals' empty p shells aren't projected on, so their neighbours' counts and shares take in part of that weight.", "The d shell of Sc is wide enough to take in part of the neighbours' states, so its weight in the filled states and at the Fermi level can be too high.", "The remaining notes are on the crystal's structure and ground state.", "r²SCAN can give a metal moments that are too large, or that the real one lacks, and can choose the wrong order."], "values": {"filled_shells": {"Sc 3d": {"electrons_per_atom": 1.7, "centre_eV": -1.38, "lower_mark_eV": -4.9, "upper_mark_eV": -0.2}, "Mn 3d": {"electrons_per_atom": 5.6, "centre_eV": -2.9, "lower_mark_eV": -3.9, "upper_mark_eV": -1.0}, "Ga 4s": {"electrons_per_atom": 1.2, "centre_eV": -6.46, "lower_mark_eV": -8.5, "upper_mark_eV": -2.8}, "Ga 4p": {"electrons_per_atom": 2.7, "centre_eV": -2.17, "lower_mark_eV": -5.7, "upper_mark_eV": -0.5}}, "states_at_the_fermi_level_per_eV_per_atom": 0.48, "mean_states_per_eV_per_atom_in_ranges_from_the_fermi_level": {"−1.5 to 0 eV": 0.77, "−0.3 to 0 eV": 0.64, "0 to 0.3 eV": 0.45, "0 to 1.5 eV": 0.7}, "shares_at_the_fermi_level_percent": {"Sc 3d": 60, "Ga 4p": 22, "Mn 3d": 11, "Ga 4s": 1, "the rest": 6}, "states_at_the_fermi_level_per_eV_per_atom_of_its_element": {"Sc 3d": 0.67, "Mn 3d": 0.38, "Ga 4s": 0.012, "Ga 4p": 0.24}}, "structure": {"cell": {"a": 10.372, "b": 4.124, "c": 13.27, "beta": 109.45}, "sites": [["Sc", "4i", 0.0216, 0, 0.3782], ["Sc", "4i", 0.1036, 0, 0.9221], ["Sc", "4i", 0.2356, 0, 0.2262], ["Mn", "4i", 0.2619, 0, 0.6012], ["Ga", "4i", 0.3714, 0, 0.4527], ["Ga", "4i", 0.3863, 0, 0.9252], ["Ga", "4i", 0.4769, 0, 0.7696]], "relaxed_in": "r²SCAN", "starting_structure": "a calculated one from the Alexandria database"}, "ground_state": {"method": "r²SCAN", "program": "our DFT code", "energy_above_hull_meV_per_atom": 24, "magnetic_order": "ferromagnetic"}, "notes_on_the_results": {"notes": ["Within 1.5 eV of the Fermi level the density of states, per eV and atom and averaged over about 0.1 eV, is highest (1.01) at −0.75 eV. It stays above half of that from −1.83 to −0.03 eV, which reaches beyond those 1.5 eV. Within 1.5 eV of the Fermi level it is lowest (0.44) at +0.10 eV."]}, "run_times": {"this_property": ["Our DFT code, r²SCAN single point with density of states (14 atoms, 10×10×10 k-mesh, 17×17×17 k-mesh for the density of states, spin-polarised): 7.3 min on 16 vCPUs (AMD EPYC)."]}}